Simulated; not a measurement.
{"formula": "CsTlAg2Br6", "space_group": "R3", "property": "effective masses", "method": {"name": "r²SCAN+rVV10 without spin–orbit coupling or phonons, as the bare bands' conductivity masses, averaged over each edge's carriers at 300 K", "program": "The DFT code and BoltzTraP2 26.3.1"}, "notes": ["A carrier's mass is the harmonic mean over directions.", "The distance to the next band is the least at one k-point, among the states within 0.1 eV of the edge.", "Spin–orbit coupling on its heavy atoms can change the masses markedly.", "Coordinates of k are in the reciprocal axes of the conventional cell.", "The remaining notes are on the crystal's structure and ground state.", "r²SCAN+rVV10 puts Cu's and Ag's filled d levels too high, so such a compound's gap is typically 1 to 2 eV too narrow, and can close."], "caution": "Some of these results are doubtful; see the notes after them.", "values": {"electron_mass_mₑ": 0.46, "electron_masses_by_direction_mₑ": {"in the ab plane": 0.37, "along c": 0.96}, "electron_density_of_states_mass_mₑ": 0.45, "effective_density_of_conduction_states_at_300_K_per_cm3": 7.5e+18, "conduction_bottom_at": "Γ", "distance_to_the_next_conduction_band_eV": 2.42, "hole_mass_mₑ": 1.4, "hole_masses_by_direction_mₑ": {"in the ab plane": 2.1, "along c": 0.84}, "hole_density_of_states_mass_mₑ": 4.3, "effective_density_of_valence_states_at_300_K_per_cm3": 2.2e+20, "valence_top_at": "near k = (0, 0.02, 0.54)", "distance_to_the_next_valence_band_eV": 0.0}, "structure": {"cell": {"a": 7.308, "c": 20.288}, "sites": [["Cs", "3a", 0, 0, 0], ["Tl", "3a", 0, 0, 0.452], ["Ag", "3a", 0, 0, 0.2656], ["Ag", "3a", 0, 0, 0.7934], ["Br", "9b", 0.003, 0.3478, 0.8569], ["Br", "9b", 0.0009, 0.5365, 0.0294]], "relaxed_in": "r²SCAN+rVV10", "starting_structure": "a calculated one from the Alexandria database"}, "ground_state": {"method": "r²SCAN+rVV10", "program": "dft", "energy_above_hull_meV_per_atom": 60, "magnetic_order": "none"}, "notes_on_the_results": {"notes": ["The gap of these bands, 0.36 eV, is well under HSE06's with spin–orbit coupling, 1.04, so their edges may be other states than the real ones, or have other shapes."], "on_the_method": {"known_error": "These bands' gap is far from HSE06's, which our tests don't cover, and a light band's mass can then be off by a factor of two or more."}}, "run_times": {"this_property": ["r²SCAN+rVV10 single point with band energies, 5 runs (10 atoms, 98 k-points): from 14 s (bands at 320 k-points) to 29 s (bands at 267 k-points) on 16 vCPUs, summing to 1.7 min.", "r²SCAN+rVV10 single point with band energies, 2 runs (10 atoms, 98 k-points): 12 s (bands at 1 k-point) and 17 s (bands at 3 k-points) on 4 vCPUs (Intel Xeon).", "BoltzTraP2, band interpolation and Boltzmann transport (10 atoms, 3 bands, 520 irreducible k-points): 25 s on 4 vCPUs (AMD EPYC).", "Together these used 30 vCPU-minutes."]}}